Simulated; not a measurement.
{"material": "amorphous Ge₅₄Nb₄₆ oxide", "family": "optical oxide films and glasses", "design": {"base": "Ge", "second": "Nb", "second_percent": 46, "third": null, "third_percent": 0, "fourth": null, "fourth_percent": 0}, "nominal_atomic_percent": {"Ge": 16.72, "Nb": 14.24, "O": 69.04}, "method": "One cell of this glass, which learned potentials quenched from the melt and DFT then relaxed. One cell's values scatter about the glass's. Springs kept the hot anions from pairing. So fast a quench leaves more disorder than a real glass has, and the composition may really crystallise or unmix. VASP then calculated the cells in r²SCAN+rVV10 at one k-point, without spin. A cell counts as relaxed if no force is over 0.15 eV/Å. A learned potential proposes how the ions follow a strain or a field, and directions in which it slides are pinned. That can leave one cell's modulus a fifth too high. The moduli are Voigt's averages, an upper bound. Neighbours are counted within 1.32 times the cation's usual distance to its three nearest anions, and their means are over the cations. The mean bond length averages each kind of bond's median. The formation energy is from the elements' crystals and molecules, whose runs had their own cutoff and k-meshes, with no correction. The electrons' responses are plain r²SCAN's. The spectrum is of independent electrons on a finer mesh, with the empty bands raised by HSE06's shift. Tauc's line is fitted where α is 30,000 to 200,000 per cm, and no gap is given where it ends well below the cells' lowest transitions. The index is at 633 nm, from ε∞ in a finite field, with that spectrum's dispersion.", "check_against_measurements": {"summary": "Against measurements on dense films and bulk glasses of oxides and oxynitrides, this method's mean error, and its root-mean-square error in a change, were: density 1% low and 5% (45 cases); Young's modulus 18% low and 21% (29 cases); index 1% high and 3% (34 cases); dielectric constant κ 3% low and 37% (76 cases); Tauc gap 13% low and 23% (31 cases, and 1 with no value). Over amorphous materials of all sorts, they were 1% high and 2% for 50 bond lengths, and 1% high and 13% for 53 coordination numbers. No formation energy or thermal conductivity was compared.", "properties": {"density": {"bar": "met", "least_change_taken_as_resolved": "12%"}, "Young's modulus": {"bar": "missed, with an error in a change of 21% (23% among films), against a bar of 11% and 64% for predicting no change", "least_change_taken_as_resolved": "26%"}, "refractive index": {"bar": "missed, with an error in a change of 4.1% among films, against a bar of 3.5% and 19% for predicting no change", "least_change_taken_as_resolved": "7%"}, "dielectric constant κ": {"bar": "missed, with an error in a change of 37% (45% among films), against a bar of 15% and 90% for predicting no change", "least_change_taken_as_resolved": "57%"}, "Tauc gap": {"bar": "missed, with an error in a change of 23%, against a bar of 9% and 39% for predicting no change", "least_change_taken_as_resolved": "26%"}, "mean bond length": {"bar": "missed, with an error in a change of 2.7% among films, against a bar of 2% and 22% for predicting no change", "least_change_taken_as_resolved": "4%"}, "mean coordination number": {"bar": "missed, with an error in a change of 13% (15% among films), against a bar of 10% and 69% for predicting no change", "least_change_taken_as_resolved": "17%"}}}, "atoms_in_the_cell": {"Ge": 16, "Nb": 14, "O": 67}, "density_g_per_cm3": 3.727, "youngs_modulus_gpa": 47.074, "mean_coordination": 4.533, "mean_bond_length_angstrom": 1.844, "formation_energy_ev_per_atom": -2.262, "bulk_modulus_gpa": 29.653, "shear_modulus_gpa": 19.052, "failures": [], "structure_from_the_learned_potential": {"cubic_cell_side_angstrom": 11.635, "positions_angstrom": {"Ge": [[0.443, 2.639, 3.129], [11.322, 5.376, 4.248], [9.239, 3.448, 3.554], [0.303, 4.306, 8.575], [9.517, 11.05, 0.768], [2.301, 6.73, 5.174], [7.387, 2.205, 5.689], [9.452, 0.316, 6.426], [4.766, 11.257, 9.42], [1.623, 9.724, 4.201], [2.41, 1.13, 4.971], [1.28, 5.073, 11.434], [10.635, 7.084, 8.442], [8.785, 6.372, 2.742], [0.06, 7.558, 10.844], [4.8, 2.045, 2.742]], "Nb": [[0.541, 10.106, 7.198], [8.014, 10.98, 9.45], [1.898, 1.378, 8.519], [5.66, 4.078, 7.579], [2.993, 6.177, 8.851], [4.158, 8.777, 7.229], [4.488, 9.411, 0.891], [7.976, 8.035, 11.509], [1.188, 10.304, 0.806], [5.955, 8.129, 3.986], [7.467, 11.614, 3.703], [7.36, 6.95, 8.388], [2.374, 2.028, 0.456], [4.773, 4.688, 4.597]], "O": [[5.292, 3.713, 3.057], [8.301, 4.683, 2.773], [11.104, 0.058, 6.835], [4.918, 8.087, 2.533], [7.23, 5.166, 7.901], [6.568, 3.734, 5.725], [10.724, 5.387, 7.895], [10.444, 6.553, 3.283], [5.97, 7.81, 7.588], [1.869, 4.88, 8.032], [6.734, 9.928, 3.804], [4.185, 4.108, 6.279], [10.406, 2.566, 2.596], [0.485, 6.48, 0.519], [7.799, 9.201, 9.716], [2.529, 1.302, 6.709], [1.139, 11.373, 8.714], [0.817, 1.797, 4.625], [6.412, 0.221, 9.639], [10.115, 4.245, 4.876], [9.023, 7.39, 7.684], [0.632, 6.241, 5.423], [2.188, 0.078, 0.143], [5.71, 6.251, 4.734], [3.67, 0.91, 9.197], [2.376, 9.603, 7.058], [1.865, 3.865, 0.861], [0.944, 9.99, 2.639], [2.657, 8.969, 0.768], [6.123, 0.972, 2.732], [9.036, 0.097, 10.818], [4.423, 10.793, 1.895], [2.706, 5.754, 10.655], [4.839, 8.746, 5.434], [3.136, 5.528, 4.195], [0.322, 9.233, 11.13], [0.778, 7.042, 9.289], [6.573, 0.712, 5.37], [0.426, 2.616, 8.15], [11.174, 8.749, 7.87], [8.809, 1.946, 6.697], [2.668, 11.087, 4.551], [8.134, 2.222, 4.048], [4.574, 10.188, 10.761], [5.952, 2.494, 8.172], [3.071, 6.967, 6.726], [1.319, 1.658, 2.0], [4.127, 2.076, 1.11], [4.586, 5.214, 8.76], [10.056, 7.366, 10.173], [9.206, 9.35, 0.505], [0.769, 4.359, 3.303], [7.235, 6.752, 10.236], [8.543, 11.561, 2.103], [8.639, 11.041, 7.715], [9.038, 11.353, 4.855], [7.727, 7.446, 3.592], [11.191, 11.381, 0.874], [2.389, 8.166, 4.176], [0.328, 9.673, 5.361], [8.638, 6.736, 1.052], [4.893, 10.345, 7.926], [6.444, 8.69, 0.548], [0.089, 4.429, 10.322], [3.622, 2.049, 4.081], [1.953, 2.329, 10.295], [3.654, 7.955, 8.926]]}}, "structure_relaxed_by_dft": {"cubic_cell_side_angstrom": 11.635, "positions_angstrom": {"Ge": [[0.462, 2.631, 3.123], [11.319, 5.367, 4.268], [9.244, 3.436, 3.549], [0.293, 4.303, 8.572], [9.528, 11.052, 0.767], [2.304, 6.722, 5.186], [7.37, 2.207, 5.692], [9.469, 0.336, 6.422], [4.764, 11.272, 9.439], [1.634, 9.727, 4.209], [2.428, 1.132, 4.981], [1.266, 5.059, 11.444], [10.632, 7.1, 8.436], [8.788, 6.371, 2.751], [0.071, 7.568, 10.846], [4.804, 2.055, 2.73]], "Nb": [[0.546, 10.117, 7.197], [8.027, 10.987, 9.446], [1.887, 1.377, 8.53], [5.642, 4.074, 7.568], [2.988, 6.173, 8.858], [4.156, 8.776, 7.237], [4.497, 9.395, 0.901], [7.992, 8.023, 11.496], [1.206, 10.308, 0.805], [5.947, 8.132, 3.986], [7.462, 11.61, 3.702], [7.352, 6.943, 8.375], [2.376, 2.018, 0.436], [4.775, 4.679, 4.592]], "O": [[5.294, 3.727, 3.034], [8.308, 4.678, 2.768], [11.131, 0.088, 6.812], [4.91, 8.072, 2.532], [7.218, 5.174, 7.851], [6.551, 3.741, 5.7], [10.717, 5.397, 7.892], [10.445, 6.557, 3.309], [5.955, 7.82, 7.593], [1.863, 4.878, 8.026], [6.716, 9.925, 3.8], [4.167, 4.111, 6.286], [10.418, 2.547, 2.596], [0.489, 6.485, 0.524], [7.801, 9.207, 9.711], [2.538, 1.288, 6.724], [1.131, 11.372, 8.729], [0.834, 1.802, 4.634], [6.416, 0.226, 9.634], [10.11, 4.228, 4.891], [9.015, 7.393, 7.676], [0.63, 6.236, 5.448], [2.201, 0.085, 0.119], [5.698, 6.246, 4.739], [3.662, 0.93, 9.242], [2.368, 9.603, 7.054], [1.84, 3.849, 0.879], [0.967, 9.988, 2.639], [2.658, 8.967, 0.763], [6.123, 0.97, 2.728], [9.045, 0.101, 10.817], [4.422, 10.78, 1.906], [2.696, 5.735, 10.658], [4.829, 8.737, 5.437], [3.129, 5.514, 4.202], [0.328, 9.247, 11.128], [0.784, 7.056, 9.283], [6.554, 0.711, 5.367], [0.41, 2.608, 8.14], [11.162, 8.769, 7.874], [8.805, 1.962, 6.699], [2.693, 11.088, 4.551], [8.127, 2.217, 4.048], [4.592, 10.187, 10.773], [5.94, 2.472, 8.131], [3.076, 6.963, 6.74], [1.355, 1.638, 2.009], [4.131, 2.075, 1.098], [4.587, 5.223, 8.757], [10.061, 7.387, 10.175], [9.216, 9.354, 0.494], [0.769, 4.358, 3.311], [7.252, 6.738, 10.223], [8.539, 11.55, 2.101], [8.666, 11.058, 7.717], [9.026, 11.358, 4.858], [7.72, 7.441, 3.597], [11.205, 11.382, 0.889], [2.394, 8.161, 4.19], [0.325, 9.686, 5.357], [8.66, 6.74, 1.056], [4.862, 10.358, 7.939], [6.463, 8.681, 0.545], [0.07, 4.436, 10.322], [3.645, 2.063, 4.096], [1.92, 2.353, 10.286], [3.652, 7.954, 8.935]]}}, "run_times": ["melt and quench on the learned potential PET-MAD-S 1.6 (with VASP's single points, to correct its pressure), 6 runs (97 to 100 atoms): 5,330 to 10,030 s each on 4 vCPUs (AMD EPYC, Intel Xeon).", "r²SCAN+rVV10 relaxation in VASP, 6 runs (97 to 100 atoms): 824 to 2,080 s each on 16 vCPUs (AMD EPYC, Intel Xeon).", "r²SCAN response to a field in VASP, 4 runs (97 to 100 atoms): 2,115 to 4,668 s each on 16 vCPUs (AMD EPYC, Intel Xeon).", "r²SCAN+rVV10 force constants in VASP, 4 runs (97 to 100 atoms): 1,403 to 2,148 s each on 16 vCPUs (AMD EPYC, Intel Xeon).", "r²SCAN+rVV10 elastic constants in VASP, 6 runs (97 to 100 atoms): 1,696 to 3,983 s each on 16 vCPUs (AMD EPYC, Intel Xeon).", "HSE06 levels in VASP, 4 runs (97 to 100 atoms): 343 to 457 s each on 16 vCPUs (AMD EPYC).", "r²SCAN optical spectrum in VASP, 4 runs (97 to 100 atoms): 995 to 1,513 s each on 16 vCPUs (AMD EPYC, Intel Xeon).", "r²SCAN response to a field in VASP (again, by damped steps, as the Born charges had missed their sum rule), 3 runs (97 to 100 atoms): 6,866 to 11,798 s each on 16 vCPUs (AMD EPYC)."]}